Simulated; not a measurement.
{"formula": "HgSO4", "space_group": "Pmn2_1", "property": "a structure, formation energy and energy above competing phases from up to four learned potentials", "method": {"name": "a look by learned potentials, starting from the crystal as relaxed in r²SCAN", "program": "UPET 0.3.1; MACE 0.3.16; ASE 3.30", "run_in": "the learned potential PET-MAD", "as_run": ["Learned potentials relaxed the crystal again, with its symmetry kept, so the structure and all values here come from their relaxations and not from DFT's. They give no moments and no gap. This is PET-MAD's structure."], "in_general": "Up to four learned potentials, and not DFT, relax the crystal, its elements and its likeliest competing phases: PET-MAD 1.6 and PET-OMATPES, which learned r²SCAN, and PET-OMat and MACE-MPA-0, which learned PBE. The first that suits it gives the values. None has dispersion or tells magnetic orders apart. For nine in ten dense, nonmagnetic crystals, volume was within 1% of r²SCAN's, and energy above competing phases within 25 meV per atom. ASE relaxes each structure, and our own scripts compare their energies. A gas is taken as a solid, with a fixed correction to r²SCAN's gas in the potentials that learned that functional."}, "notes": ["potential | learned from | space group | volume (Å³ per atom) | formation energy (eV per atom) | height above the lowest mixture (meV per atom) | height above the formula's lowest other listed structure (meV per atom)", "Fixed settings of the potentials' relaxations of a crystal and its competing phases, unless a run says otherwise: BFGS moves the atoms and the cell together, in steps of up to 0.15 Å, until the forces are under 0.003 eV/Å or ten energies in a row lie within 0.04 meV per atom. It stops after 300 steps, or fewer in a cell of over 20 atoms, and has then settled only if its energy moved by under 2 meV per atom in the last fifth of those steps."], "structure": {"cell": {"a": 6.627, "b": 4.797, "c": 4.849}, "sites": [["Hg", "2a", 0, 0.1758, 0], ["S", "2a", 0, 0.6768, 0.4889], ["O", "2a", 0, 0.3734, 0.4345], ["O", "2a", 0, 0.7145, 0.7909], ["O", "4b", 0.1775, 0.8139, 0.3566]], "relaxed_in": "r²SCAN", "starting_structure": "a measured one from the Crystallography Open Database"}, "values": {"volume_in_a_learned_potential_at_its_own_relaxed_structure_in_Å³_per_atom": 12.8, "formation_energy_in_a_learned_potential_at_its_own_relaxed_structures_in_eV_per_atom": -1.134, "energy_above_competing_phases_in_a_learned_potential_at_its_own_relaxed_structures_in_meV_per_atom": -64}, "notes_on_the_results": {"notes": ["Learned potentials relaxed the crystal again, with its symmetry kept, so the structure and all values here come from their relaxations and not from DFT's. They give no moments and no gap. This is PET-MAD's structure.", "Relaxed HgSO₄: space group Pmn2_1, 12 atoms in the primitive cell, 12.80 Å³ per atom, 6.42 g/cm³", "{\"group\": \"Pmn2_1\", \"cell\": {\"a\": 6.623, \"b\": 4.789, \"c\": 4.841}, \"sites\": [[\"Hg\", \"2a\", 0, 0.1702, 0], [\"S\", \"2a\", 0, 0.6746, 0.4862], [\"O\", \"2a\", 0, 0.3708, 0.4317], [\"O\", \"2a\", 0, 0.7129, 0.7888], [\"O\", \"4b\", 0.1777, 0.812, 0.3536]]}", "Neighbours: Hg has 7 O at 2.25 to 2.79 Å [1 more O at 2.91 Å]. S has 4 O (2 at 1.48 and 2 at 1.49 Å). O1 has 1 S at 1.48 Å and 1 Hg at 2.30 Å (S–O–Hg 125°). O2 has 1 S at 1.48 Å and 2 Hg at 2.42 and 2.79 Å. O3 has 1 S at 1.49 Å and 2 Hg at 2.25 and 2.69 Å.", "PET-MAD | r²SCAN | Pmn2_1 | 12.80 | −1.134 | −64 | −4", "PET-OMATPES | r²SCAN | Pmn2_1 | 12.79 | −1.116 | −71 | −16", "PET-OMat | PBE | Pmn2_1 | 13.66 | −0.997 | −35 | 10", "MACE-MPA-0 | PBE | Pmn2_1 | 13.80 | −0.948 | −33 | −1", "Each potential's energies are on its own scale. It relaxed the elements too, and the listed phases that were likeliest to compete: 4 compounds of other formulas and 3 other structures of this formula. In PET-MAD the energy above these competing phases is −64 meV per atom, which is the height above the mixture. The crystal lies within 5 meV per atom of the lowest other listed structure in that potential, which counts as a tie.", "In PET-MAD, PET-OMat and MACE-MPA-0, the lowest mixture is 58% Hg₃O(SO₄)₂ (structure by analogy, space group Cmcm) and 42% HgS₂O₇ (from the Materials Project, space group P2_1/c), by atoms. In PET-OMATPES, it is 58% Hg₃O(SO₄)₂ (structure by analogy, space group P2_1/m, relaxed from Cmcm) and 42% HgS₂O₇ (from the Materials Project, space group P2_1/c), by atoms. In each potential, the formula's lowest other listed structure is HgSO₄ (from OQMD, space group C2/c).", "Relaxing the crystal took 16 steps in PET-MAD, 18 steps in PET-OMATPES (from PET-MAD's result), 25 steps in PET-OMat and 24 steps in MACE-MPA-0."]}, "run_times": {"this_calculation": ["The learned potentials MACE-MPA-0, PET-MAD, PET-OMat and PET-OMATPES, relaxation in each, 13 runs: from 26 s (3 atoms) to 1.9 min (32 atoms) on 4 vCPUs (AMD EPYC), summing to 12 min."]}}